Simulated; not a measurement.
{"formula": "LiBiCdF6", "space_group": "P-31c", "property": "refractive index and optical absorption", "method": {"name": "r²SCAN by independent particles, moved to HSE06's gap, without excitons, local fields, phonons or spin–orbit coupling", "program": "dft", "known_error": "In our tests on 54 crystals with direct gaps over 1.2 eV, it missed the refractive index measured below the gap by 3% on average, while Abbe numbers were about a quarter too high, and absorption near the edge was often only half the measured."}, "notes": ["If p, d or f levels of Bi form a band edge, spin–orbit coupling mixes them, which can shrink the spread between polarisations.", "The onsets share the error of HSE06's gap. In our tests on 56 compounds of Tl, Pb or Bi, HSE06 without spin–orbit coupling missed the measured gap by 0.5 eV on average, and was usually too wide.", "The remaining notes are on the crystal's structure and ground state.", "Without spin–orbit coupling, the gap in r²SCAN of a compound of Pb, Bi or Po can be far wider than the real one, as it is in PbTe and Bi₂Te₃.", "With spin–orbit coupling a gap in r²SCAN is usually too narrow, so it needn't be nearer the real one than the gap without."], "caution": "Some of these results are doubtful; see the notes after them.", "values": {"refractive_index_at_long_wavelengths": 1.63, "electronic_permittivity": 2.66, "refractive_index_at_589_nm": 1.65, "birefringence_at_long_wavelengths": 0.004, "birefringence_at_589_nm": 0.003, "abbe_number": 42, "onset_of_direct_absorption_at_1_per_μm_eV": 5.96, "onset_above_band_gap_eV": 0.35, "onset_of_direct_absorption_at_10_per_μm_eV": 6.18, "direct_absorption_at_589_nm_per_μm": 0, "efficiency_of_an_ideal_solar_cell_0.5_μm_thick_by_direct_absorption_percent": 0.0}, "structure": {"cell": {"a": 5.427, "c": 9.961}, "sites": [["Li", "2c", "1/3", "2/3", 0.25], ["Bi", "2b", 0, 0, 0], ["Cd", "2d", "2/3", "1/3", 0.25], ["F", "12i", 0.0255, 0.3533, 0.1338]], "relaxed_in": "r²SCAN", "starting_structure": "a calculated one from the Alexandria database"}, "ground_state": {"method": "r²SCAN", "program": "dft", "energy_above_hull_meV_per_atom": 58, "magnetic_order": "none"}, "notes_on_the_results": {"notes": ["Every transition is moved up by 0.97 eV, which makes the least direct gap 5.95 eV, as in HSE06. The band gap in HSE06 is 5.60 eV, and without phonons nothing is absorbed between the two.", "The transition across r²SCAN's least direct gap, at Γ, is allowed: its Kane energy 2|p|²/m is 2.14 eV, as a mean over polarisations (0.00 across c and 6.4 along c).", "Some polarisation reaches 1 per μm at 5.95 eV, and at 6.14 eV all of them do, a spread of 0.20 eV. By axis, it is first reached at 6.14 eV across c and 5.95 eV along c.", "Up to 13 eV, the mean ε₂, smoothed by 0.1 eV, has peaks of 2.3 at 6.5 eV, 3.4 at 7.6 eV, 3.3 at 8.8 eV and 2.4 at 10.0 eV.", "Spin–orbit coupling, which is left out, narrows the least direct gap by 0.76 eV, and may move the onsets by as much."]}, "run_times": {"this_property": ["HSE06 single point with band energies (18 atoms, 32 k-points, bands at 2 k-points): 37 s on 16 vCPUs (Intel Xeon).", "r²SCAN single point with independent-particle optics (18 atoms, 75 k-points, 135 bands, k·p interpolation between the k-points): 49 s on 4 vCPUs (Intel Xeon).", "r²SCAN single point with independent-particle optics (18 atoms, 75 k-points, 1 k-point for the optics, 35 empty bands): 14 s on 4 vCPUs (Intel Xeon).", "Together these used 14 vCPU-minutes."]}}